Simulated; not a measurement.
{"formula": "LiMgAlF6", "space_group": "P321", "property": "band gap", "method": {"name": "HSE06, without phonons or spin–orbit coupling, but for the values that name the coupling", "program": "dft"}, "notes": ["Coordinates of k are in the reciprocal axes of the conventional cell."], "structure": {"cell": {"a": 8.298, "c": 4.508}, "sites": [["Li", "3e", 0.298, 0, 0], ["Mg", "3f", 0.6404, 0, 0.5], ["Al", "1b", 0, 0, 0.5], ["Al", "2d", "1/3", "2/3", 0.0048], ["F", "6g", 0.0959, 0.8862, 0.2801], ["F", "6g", 0.1268, 0.5516, 0.2332], ["F", "6g", 0.2189, 0.7595, 0.7784]], "relaxed_in": "r²SCAN", "starting_structure": "a calculated one from the Materials Project"}, "values": {"band_gap_eV": 10.38, "gap_type": "direct", "valence_top_at": "Γ", "conduction_bottom_at": "Γ", "least_direct_gap_eV": 10.38, "band_gap_with_spin_orbit_eV": 10.38}, "ground_state": {"method": "r²SCAN", "program": "dft", "energy_above_hull_meV_per_atom": 0, "band_gap_eV": 8.96, "magnetic_order": "none"}, "notes_on_the_results": {"notes": ["The valence bands are as high at a point near k = (0.03, 0, 0.19), to within 0.01 eV.", "Spin–orbit coupling doesn't change the gap in r²SCAN on this structure, and so is taken not to change HSE06's."], "on_the_method": {"known_error": "In our tests on 19 halides to which it gave over 6 eV, HSE06 was 2 eV narrower than the measured gap on average."}}, "run_times": {"this_property": ["HSE06 single point with band energies (27 atoms, 36 k-points, bands at 3 k-points): 43 s on 16 vCPUs (AMD EPYC).", "r²SCAN+SOC single point with band energies (27 atoms, 36 k-points, with a search for the band edges over many further k-points): 49 s on 16 vCPUs (AMD EPYC).", "Together these used 25 vCPU-minutes.", "Of these, the runs added for a study of the band edges with spin–orbit coupling (methods run: r²SCAN+SOC) used 13 vCPU-minutes.", "A calculation may also rest on runs that weren't added for it."]}}